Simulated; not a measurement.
{"formula": "RbEuTe2O8", "space_group": "C2/c", "property": "Bader charges", "method": {"name": "r²SCAN, with Bader's analysis of the density", "program": "our DFT code", "known_error": "In our tests on over 100 crystals, our DFT code's and VASP's mean charges of an element differed by 0.01 e in the median, and by about 0.3 e at most, in perchlorates, where our DFT code's match a calculation with all the electrons."}, "notes": ["A Bader charge is not an oxidation state: in a salt it's usually smaller, and in an alloy it also counts how the atoms share the space.", "Our own script averages the atoms' charges, and gives any maximum of the density on a bond between two like atoms of a non-metal or metalloid to those atoms.", "The values leave out spin–orbit coupling.", "The remaining notes are on the crystal's structure and ground state.", "r²SCAN puts Eu's filled 4f levels too high, which narrows the gap of a compound of divalent Eu or closes it, and its volume can be 5% too small. It also binds trivalent Eu too weakly, by about 0.6 eV for each Eu atom beyond its usual error, in our test against measurement.", "Beside the open 4f shell of trivalent Ce, Eu or Yb, the gap in r²SCAN usually opens at the 4f levels, and was 4 to 8 times too narrow in our tests on five oxides.", "r²SCAN can choose the wrong magnetic order, or give one to a crystal that really has none."], "caution": "The crystal's structure or ground state is in some doubt; see the notes after the results.", "values": {"mean_charges_e": {"Rb": 0.87, "Eu": 2.19, "Te": 3.41, "O": -1.24}, "mean_basin_volumes_Å3": {"Rb": 22.7, "Eu": 15.0, "Te": 8.8, "O": 13.6}}, "structure": {"cell": {"a": 10.674, "b": 10.886, "c": 7.286, "beta": 129.05}, "sites": [["Rb", "4e", 0, 0.2004, 0.25], ["Eu", "4e", 0, 0.7861, 0.25], ["Te", "8f", 0.1897, 0.4888, 0.6959], ["O", "8f", 0.0229, 0.3927, 0.9713], ["O", "8f", 0.1294, 0.0813, 0.6869], ["O", "8f", 0.1822, 0.4313, 0.4321], ["O", "8f", 0.2258, 0.1596, 0.1436]], "relaxed_in": "r²SCAN", "starting_structure": "a guess, made by putting other elements into another crystal's structure, and relaxing or resizing it with learned potentials"}, "ground_state": {"method": "r²SCAN", "program": "our DFT code", "energy_above_hull_meV_per_atom": 0, "magnetic_order": "ferromagnetic", "kind_of_order_is_decided_in_this_method": false}, "notes_on_the_results": {"notes": ["The remaining notes are on the crystal's structure and ground state.", "Its Eu has a moment of about 6 μB, which marks it as trivalent, or nearly so. The real trivalent ion has no moment in its ground state, since its orbital moment, which is left out here, cancels its spin. r²SCAN also puts its one empty majority-spin 4f level at or just above the Fermi level, which closes any real gap or makes it far too narrow.", "The magnetic order is undecided, since the lowest states are too close to rank with confidence.", "The gap depends on the order: in r²SCAN and on the same k-points, another state, with opposed spins and no net moment, has a gap that is 0.06 eV wider."]}, "run_times": {"this_property": ["Our DFT code, r²SCAN single point with Bader charges (24 atoms, 128 k-points, spin-polarised): 2.0 min on 16 vCPUs (Intel Xeon)."]}}